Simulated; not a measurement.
{"formula": "LaPd2PtP", "space_group": "P4/nmm", "property": "relaxed structure and formation energy", "method": {"name": "r²SCAN", "program": "our DFT code", "known_error": "On compounds other than oxides and halides in our tests, it missed measured formation enthalpies by 0.06 eV per atom and volumes by 1.6% on average. Its competing phases and elements may have used any of our builds. Put on one zero, their energies agreed within 0.13 meV per atom in nine of ten, but about one magnetic run in fifty ended in another state."}, "notes": ["A learned potential took the relaxation's first steps, and DFT finished it. No distortion of lower symmetry was looked for, except any that an order of spins or orbitals brings, so the crystal may be unstable against one.", "The values with spin–orbit coupling rest on a further run, with no atom moved. All the others leave it out. In our tests on six compounds, our DFT code and VASP differed by 0.01 eV per atom on average in the coupling's effect on the formation energy.", "The hull is built from a list of measured and predicted phases of these elements, in the same method. Most of those were relaxed by a learned potential and then loosely by DFT, which in a few left the potential's cell as it was.", "In our tests the cohesive energies of 22 transition metals missed by 0.4 eV per atom on average, and a compound carries its elements' errors in proportion.", "The states at the Fermi level are averaged over about 0.1 eV.", "Our list of phases has no other structure of this formula, so none was compared."], "structure": {"origin_choice": 2, "cell": {"a": 5.804, "c": 5.505}, "sites": [["La", "2a", 0.75, 0.25, 0], ["Pd", "4e", 0, 0, 0.5], ["Pt", "2c", 0.25, 0.25, 0.1485], ["P", "2c", 0.25, 0.25, 0.7272]], "relaxed_in": "r²SCAN", "before_relaxation": {"source": "a calculated one, made by putting other elements into a structure from the Materials Project or the Crystallography Open Database and relaxing it with the learned potential PET-OMat", "space_group": "P4/nmm", "origin_choice": 2, "cell": {"a": 5.821, "c": 5.52}, "sites": [["La", "2a", 0.75, 0.25, 0], ["Pd", "4e", 0, 0, 0.5], ["Pt", "2c", 0.25, 0.25, 0.1513], ["P", "2c", 0.25, 0.25, 0.7313]]}}, "values": {"formation_energy_eV_per_atom": -1.075, "energy_above_hull_meV_per_atom": 0, "cohesive_energy_eV_per_atom": 5.31, "band_gap_eV": 0.0, "states_at_fermi_level_per_eV_per_atom": 0.39, "unenhanced_sommerfeld_coefficient_mJ_per_K2_per_mol_of_atoms": 0.91, "density_g_per_cm3": 10.35, "volume_Å3_per_atom": 18.54, "magnetic_order": "none", "formation_energy_with_spin_orbit_eV_per_atom": -1.058, "band_gap_with_spin_orbit_eV": 0.0, "states_at_fermi_level_with_spin_orbit_per_eV_per_atom": 0.39, "dimensions_of_bonding": 3, "is_polar": false, "nearest_neighbours_Å": {"Pt–P": 2.32, "Pd–P": 2.4, "La–Pt": 3.01}, "neighbours": {"La": "4 Pt at 3.01 Å, 4 P at 3.27 Å and 8 Pd at 3.43 Å", "Pd": "2 P at 2.40 Å (180° apart), 2 Pt at 2.82 Å, 4 Pd at 2.90 Å and 4 La at 3.43 Å", "Pt": "1 P at 2.32 Å, 4 Pd at 2.82 Å and 4 La at 3.01 Å", "P": "1 Pt at 2.32 Å, 4 Pd at 2.40 Å and 4 La at 3.27 Å"}, "lowest_mixture_of_other_formulas": [{"formula": "LaPd3P", "space_group": "Aea2", "share_of_atoms": 0.5, "formation_energy_eV_per_atom": -0.986, "structure_is_by_analogy": true}, {"formula": "La2Pt8P", "space_group": "Amm2", "share_of_atoms": 0.275, "formation_energy_eV_per_atom": -1.026, "structure_is_by_analogy": true}, {"formula": "La2Pd4P3", "space_group": "I-4m2", "share_of_atoms": 0.225, "formation_energy_eV_per_atom": -1.188, "structure_is_by_analogy": true}], "energy_above_that_mixture_meV_per_atom": -33}, "notes_on_the_results": {"notes": ["Through its 4 P, La shares edges with 4 La, and corners with 4 La (La–P–La 125°). That count leaves out Pd and Pt.", "The formation energy is relative to double hcp La, fcc Pd (ferromagnetic in r²SCAN, unlike the real metal; the moments lower that metal by about 10 meV per Pd atom), fcc Pt and black P (measured enthalpies usually start from red P or else from white P, which lies higher).", "No lower state came from starting with parallel spins."]}, "run_times": {"relaxation_and_ground_state": ["The learned potential PET-MAD, first guess at the structure, which DFT may not use (10 atoms): 16 s on 4 vCPUs (AMD EPYC).", "Our DFT code, r²SCAN single point, 5 runs (10 atoms): from 9 s (180 k-points, light settings) to 18 s (490 k-points) on 4 vCPUs (AMD EPYC), summing to 69 s.", "Our DFT code, r²SCAN relaxation (10 atoms, 200 k-points, 6 steps): 24 s on 4 vCPUs (AMD EPYC).", "Our DFT code, r²SCAN single point with band energies (10 atoms, 250 k-points, bands at 138 k-points): 11 s on 16 vCPUs (AMD EPYC).", "Our DFT code, r²SCAN single point with density of states (10 atoms, 108 k-points, 864-point k-mesh for the density of states): 19 s on 4 vCPUs (AMD EPYC).", "Our DFT code, r²SCAN+SOC single point with density of states (10 atoms, 108 k-points, 864-point k-mesh for the density of states): 21 s on 16 vCPUs (AMD EPYC).", "Together these used 17 vCPU-minutes."]}}